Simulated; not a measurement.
{"formula": "LiThNS", "space_group": "P4/nmm", "property": "effective masses", "method": {"name": "r²SCAN without spin–orbit coupling or phonons, as the bare bands' conductivity masses, averaged over each edge's carriers at 300 K", "program": "Our DFT code and BoltzTraP2 26.3.1", "known_error": "We have no test on the bands of thorium, whose masses depend strongly on the functional."}, "notes": ["A carrier's mass is the harmonic mean over directions.", "The distance to the next band is the least at one k-point, among the states within 0.1 eV of the edge.", "Values are capped at 50 mₑ. A heavier mass is only rough, and the interpolation's noise can make it far too light.", "In reality an actinide's 5f bands are much changed by spin–orbit coupling and by correlation, which are left out, so the figures for any edge that is made of them are only a rough guide.", "Coordinates of k are in the reciprocal axes of the conventional cell.", "The remaining notes are on the crystal's structure and ground state.", "The gap in r²SCAN is typically 20 to 30% too narrow, by our tests."], "structure": {"origin_choice": 2, "cell": {"a": 4.009, "c": 8.775}, "sites": [["Li", "2a", 0.75, 0.25, 0], ["Th", "2c", 0.25, 0.25, 0.3657], ["N", "2b", 0.75, 0.25, 0.5], ["S", "2c", 0.25, 0.25, 0.8393]], "relaxed_in": "r²SCAN", "starting_structure": "a calculated one from the Alexandria database"}, "values": {"electron_mass_mₑ": 0.63, "electron_masses_by_direction_mₑ": {"in the ab plane": 0.42, "along c": 17}, "electron_density_of_states_mass_mₑ": 1.2, "effective_density_of_conduction_states_at_300_K_per_cm3": 3.3e+19, "conduction_bottom_at": "Γ", "distance_to_the_next_conduction_band_eV": 0.13, "hole_mass_mₑ": 1.2, "hole_masses_by_direction_mₑ": {"in the ab plane": 0.77, "along c": "over 50"}, "hole_density_of_states_mass_mₑ": 5.1, "effective_density_of_valence_states_at_300_K_per_cm3": 2.9e+20, "valence_top_at": "near k = (0.31, 0.31, 0.06)", "distance_to_the_next_valence_band_eV": 0.64}, "ground_state": {"method": "r²SCAN", "program": "our DFT code", "energy_above_hull_meV_per_atom": 34, "magnetic_order": "none"}, "repeats": [{"of": "a calculation of effective masses", "report": ["Carrier masses, on the structure that our DFT code relaxed, by BoltzTraP2 on VASP's bands in r²SCAN without spin–orbit coupling, whose gap is 2.68 eV. They are averaged over the carriers in all of a band edge's valleys at 300 K, with one relaxation time. Below, k is in the reciprocal axes of the conventional cell.", "Electrons, whose edge lies at Γ: 0.42 mₑ in the ab plane and 15.9 along c, with a harmonic mean of 0.62. Their density-of-states mass, with all bands and valleys, is 1.19 mₑ. At the edge's own wavevector, the next band lies 0.24 eV higher. Among the states within 0.1 eV of the edge, that vertical distance falls to about 0.14 eV.", "Holes, whose edge lies at a point near k = (0.31, 0.31, 0.06): 0.77 mₑ in the ab plane and 61 along c, with a harmonic mean of 1.15. Their density-of-states mass, with all bands and valleys, is 5.10 mₑ. At the edge's own wavevector, the next band lies 1.04 eV lower. Among the states within 0.1 eV of the edge, that vertical distance falls to about 0.65 eV.", "A mass over 50 mₑ is only rough, and the interpolation's noise can make it far too light.", "Each run chooses its own uniform k-mesh, which here has 384 points, so part of any difference from another run may be the mesh's.", "In reality an actinide's 5f bands are much changed by spin–orbit coupling and by correlation, which are left out, so the figures for any edge that is made of them are only a rough guide."], "run_times": {"this_calculation": ["BoltzTraP2, band interpolation and Boltzmann transport (8 atoms, 4 bands, 615 irreducible k-points): 25 s on 4 vCPUs (AMD EPYC)."]}}], "notes_on_the_results": {"notes": ["Holes, whose edge lies at a point near k = (0.31, 0.31, 0.06): 0.77 mₑ in the ab plane and 59 along c, with a harmonic mean of 1.15. Their density-of-states mass, with all bands and valleys, is 5.10 mₑ. At the edge's own wavevector, the next band lies 1.03 eV lower. Among the states within 0.1 eV of the edge, that vertical distance falls to about 0.64 eV."]}, "run_times": {"this_property": ["Our DFT code, r²SCAN single point with band energies, 3 runs (8 atoms, 64 k-points): from 4 s (bands at 2 k-points) to 12 s (bands at 87 k-points) on 4 vCPUs (Intel Xeon), summing to 26 s.", "Our DFT code, r²SCAN single point with band energies, 4 runs (8 atoms, 64 k-points): from 7 s to 16 s (both of those: bands at 320 k-points) on 16 vCPUs (Intel Xeon), summing to 41 s.", "BoltzTraP2, band interpolation and Boltzmann transport (8 atoms, 4 bands, 615 irreducible k-points): 25 s on 4 vCPUs (AMD EPYC).", "Together these used 14 vCPU-minutes."]}}